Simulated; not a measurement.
{"material": "amorphous SiO₂/largely crystalline HfO₂ with an oxide layer of 50% Ba and 50% Yb", "family": "dipole layers between amorphous silica and largely crystalline hafnia", "design": {"dopant": "Ba", "codopant": "Yb", "share": 50}, "added_cations_1e14_per_cm2": {"Ba": 3.63, "Yb": 3.63}, "method": "Learned potentials made this structure. NEP89 quenched the two films, and PET-MAD relaxed them, and then, with every mass set to 25 u, melted the middle of the stack at 5000 K, held it at 3200 K for 4.5 ps, cooled it to 1400 K in 9 ps and then to 100 K, and relaxed it. r²SCAN in VASP at 420 eV (PAW, Γ point, dipole correction) then relaxed it for up to 12 steps, towards 0.12 eV/Å. Atoms tagged 0 stayed where the potentials put them, and those tagged 2 moved as one body. A threshold shift is the vacuum step of a blank, which is the same stack with a layer of HfO₂, less this stack's. The learned potential is poor for open 4f shells, so it melted Lu in place of Yb, and only the DFT relaxation tells the two apart. There Yb is trivalent, with its 4f electrons held in the core, so their levels are left out of the gap. Our DFT code has no PAW file of Eu, Gd or Yb with 4f in the core, so VASP calculated these cells. The undoped ones are our DFT code's.", "check_against_measurements": "This method missed its check: for six elements, differences between mean shifts were 0.32 V off, where 0.25 was allowed and predicting no change gives 0.44. That supports a large change's direction, and not its size. The other quantities are unchecked. No measured shift was compared for Ba. No measured shift was compared for Yb.", "limits": "There is no silicon channel, gate metal or fixed charge, and the layer was put at the interface by hand. The potentials have no explicit long-range electrostatics. PET-MAD's energies favour large dipoles more than r²SCAN's do, so it probably exaggerates differences between layers. The slab's free faces can set its gap. The melt's height is fixed by an assumed volume for each oxide, which the added thickness mostly repeats.", "note": "This is one small glass. Its step scatters from glass to glass by 0.6 to 1.2 V, depending on the layer, so only the mean of many is a prediction. A state's shares are of its weight inside VASP's PAW spheres, and another division would give other shares.", "zero_of_the_shifts": "The blank only adds HfO₂ to HfO₂, which should shift nothing, yet its vacuum step lies 0.26 ± 0.05 V from that of the stack with no layer, for an unknown cause. So the zero of these shifts is unsure by about that much, and those from the blank were mostly more negative than the measured ones.", "threshold_shift_of_all_cells_V": {"mean": -0.922, "standard_error": 0.08, "cells": 127, "mean_from_the_stack_with_no_layer": -0.654}, "r2SCAN": {"vacuum_step_hafnia_less_silica_eV": -0.482, "slab_gap_eV": 3.747, "highest_filled_state_shares": {"O": 0.9, "Si": 0.0, "Hf": 0.06, "Ba": 0.01, "Yb": 0.03}, "lowest_empty_state_shares": {"O": 0.14, "Si": 0.0, "Hf": 0.86, "Ba": 0.0, "Yb": 0.0}, "threshold_shift_V": -1.295, "largest_force_left_eV_per_angstrom": 0.073, "dopants": {"Ba": {"effective_coordination_number": 5.67, "oxygen_bond_angstrom": 2.74, "share_of_its_oxygens_on_Si": 0.83, "share_of_its_oxygens_on_Hf": 0.35}, "Yb": {"effective_coordination_number": 5.45, "oxygen_bond_angstrom": 2.232, "share_of_its_oxygens_on_Si": 0.6, "share_of_its_oxygens_on_Hf": 0.5}}, "Si_O_Si_bridges": 39, "oxygens_on_one_Si": 18, "O_O_bonds": 0}, "structure_from_the_learned_potentials": {"cell_angstrom": [10.5, 10.5, 30.0], "elements": "O O Si O Si Si Si O O O O Si O O O O O O O Si O Si O Si O Si Si O O Si O Si O O O O O Si O O Si O Si Si O O Si O O O O Si Si O O O Si O Si O O O O O O O O Si O Si Si O O O O O Hf O O Hf Hf Hf O O Hf O O O O O Hf O O Hf Hf Hf Hf O O O O O Hf O Hf O O O Hf O O O O O O O Hf Hf Hf Hf Hf O Hf Hf O O O O O O Hf O O Hf O O O Hf O O Hf O O O Ba O Ba O O O O Yb Ba O Yb O Yb O Yb O O Ba", "tags": "101011100100100101101010100100100100001110111010000001001110011101100010112121111111211222211212121111211221211222221111112121111111211112211111111111111111111111", "positions_angstrom": [[3.308, 1.589, 10.224], [4.858, 1.587, 7.756], [5.03, 6.939, 9.669], [4.294, 5.002, 6.834], [7.807, 0.787, 14.267], [2.909, 5.658, 11.674], [3.758, 6.403, 14.687], [9.667, 4.363, 6.238], [8.791, 8.791, 8.382], [7.006, 9.892, 14.278], [9.619, 6.216, 7.902], [8.195, 3.984, 6.859], [4.24, 5.99, 10.784], [8.882, 0.385, 5.287], [7.023, 5.058, 6.503], [0.258, 2.598, 9.597], [2.601, 3.229, 6.022], [0.896, 9.391, 11.323], [8.462, 3.049, 10.947], [2.325, 1.642, 6.123], [6.998, 2.029, 14.854], [7.65, 1.052, 6.133], [0.42, 4.647, 20.708], [9.894, 7.629, 8.638], [9.614, 8.266, 15.475], [5.708, 5.776, 7.091], [1.197, 8.036, 6.362], [10.347, 5.913, 15.123], [0.794, 8.129, 7.96], [0.125, 5.529, 6.808], [6.769, 4.908, 15.071], [8.999, 10.402, 8.387], [2.305, 1.253, 7.726], [1.719, 6.698, 11.284], [0.942, 1.291, 5.38], [7.701, 0.554, 7.685], [5.988, 5.991, 8.678], [3.509, 1.893, 8.633], [0.065, 2.066, 12.433], [5.308, 6.741, 14.098], [3.5, 2.623, 11.64], [0.524, 9.231, 5.51], [6.696, 6.494, 14.907], [0.555, 7.832, 11.465], [9.125, 0.482, 15.205], [8.339, 3.732, 8.456], [9.727, 1.246, 16.56], [3.242, 3.494, 8.642], [4.696, 9.592, 7.199], [5.389, 7.23, 6.429], [7.774, 2.646, 6.08], [4.857, 0.524, 6.498], [4.173, 8.086, 7.107], [10.198, 7.541, 12.851], [3.883, 7.493, 8.6], [3.593, 0.827, 5.514], [9.182, 2.649, 9.533], [5.0, 2.853, 12.048], [9.61, 7.116, 14.338], [1.544, 5.079, 7.468], [6.196, 0.616, 5.599], [8.752, 3.688, 13.452], [2.643, 4.053, 11.464], [9.954, 7.481, 10.257], [0.556, 6.672, 5.741], [9.014, 0.812, 9.741], [3.083, 5.826, 13.283], [10.387, 0.167, 5.867], [2.803, 8.039, 6.246], [2.924, 4.26, 7.237], [9.042, 2.526, 12.425], [10.269, 0.291, 7.477], [4.96, 2.766, 21.332], [8.359, 1.056, 21.855], [6.021, 4.532, 22.889], [7.992, 4.759, 17.913], [1.746, 6.278, 23.866], [4.988, 6.268, 21.428], [9.478, 2.823, 16.297], [1.569, 9.521, 19.933], [6.634, 6.404, 18.292], [7.607, 3.522, 16.195], [6.045, 10.01, 17.22], [8.408, 7.971, 21.946], [9.431, 1.029, 23.644], [3.55, 10.138, 18.938], [5.276, 7.818, 18.621], [6.019, 1.031, 22.897], [8.217, 2.779, 23.991], [3.076, 8.03, 23.828], [6.909, 6.284, 22.271], [3.121, 7.699, 15.344], [7.555, 6.329, 20.15], [1.746, 9.775, 23.87], [3.958, 7.973, 21.943], [6.91, 2.78, 22.272], [1.422, 3.018, 20.021], [8.215, 6.274, 23.986], [2.97, 7.905, 20.157], [8.732, 0.602, 17.68], [2.956, 4.602, 20.11], [2.52, 9.904, 21.946], [9.433, 4.53, 23.631], [1.246, 8.689, 18.082], [5.712, 2.95, 19.05], [3.072, 1.028, 23.817], [10.495, 2.772, 22.928], [1.47, 3.522, 18.133], [6.91, 9.782, 22.274], [8.472, 4.647, 21.902], [2.529, 6.255, 22.035], [8.215, 9.776, 23.997], [10.494, 6.277, 22.93], [10.493, 9.775, 22.939], [6.019, 8.031, 22.898], [0.706, 4.525, 24.704], [3.958, 4.57, 21.949], [4.015, 1.028, 22.071], [5.56, 9.806, 19.061], [9.011, 4.559, 19.858], [1.59, 6.269, 19.991], [8.487, 7.95, 18.053], [9.432, 8.03, 23.64], [9.106, 8.07, 19.996], [3.074, 4.531, 23.816], [5.21, 4.926, 18.374], [10.104, 6.272, 19.068], [4.968, 9.798, 21.351], [1.584, 1.05, 19.601], [9.766, 2.612, 19.667], [3.256, 4.359, 17.586], [3.804, 2.506, 18.771], [0.706, 1.03, 24.713], [8.58, 0.954, 19.728], [9.924, 9.972, 19.903], [6.471, 1.101, 19.54], [0.515, 7.903, 20.751], [1.745, 2.777, 23.864], [0.705, 8.024, 24.711], [7.39, 9.449, 20.246], [2.557, 1.211, 17.596], [3.695, 5.198, 15.758], [3.258, 10.325, 16.413], [2.521, 2.663, 21.95], [6.617, 4.67, 12.205], [8.2, 1.107, 12.709], [4.527, 1.05, 14.711], [7.966, 6.919, 13.918], [3.098, 2.692, 16.277], [6.745, 7.23, 16.322], [0.762, 0.984, 16.716], [7.825, 9.278, 16.433], [1.029, 3.548, 14.567], [2.628, 1.663, 12.591], [0.097, 7.1, 17.123], [5.952, 7.926, 10.488], [3.295, 8.399, 17.362], [2.162, 6.182, 17.954], [1.13, 1.022, 11.025], [6.262, 2.623, 17.235], [7.32, 3.307, 20.295], [7.685, 9.022, 11.767]]}, "structure_after_r2SCAN": {"cell_angstrom": [10.5, 10.5, 30.0], "elements": "O O Si O Si Si Si O O O O Si O O O O O O O Si O Si O Si O Si Si O O Si O Si O O O O O Si O O Si O Si Si O O Si O O O O Si Si O O O Si O Si O O O O O O O O Si O Si Si O O O O O Hf O O Hf Hf Hf O O Hf O O O O O Hf O O Hf Hf Hf Hf O O O O O Hf O Hf O O O Hf O O O O O O O Hf Hf Hf Hf Hf O Hf Hf O O O O O O Hf O O Hf O O O Hf O O Hf O O O Ba O Ba O O O O Yb Ba O Yb O Yb O Yb O O Ba", "tags": "101011100100100101101010100100100100001110111010000001001110011101100010112121111111211222211212121111211221211222221111112121111111211112211111111111111111111111", "positions_angstrom": [[3.301, 1.58, 10.207], [4.858, 1.587, 7.756], [5.021, 6.941, 9.665], [4.294, 5.002, 6.834], [7.585, 0.887, 14.083], [2.847, 5.67, 11.604], [3.621, 6.532, 14.54], [9.667, 4.363, 6.238], [8.791, 8.791, 8.382], [6.796, 9.984, 14.09], [9.619, 6.216, 7.902], [8.195, 3.984, 6.859], [4.213, 6.007, 10.766], [8.882, 0.385, 5.287], [7.023, 5.058, 6.503], [0.268, 2.633, 9.562], [2.601, 3.229, 6.022], [0.872, 9.416, 11.2], [8.443, 3.124, 10.884], [2.325, 1.642, 6.123], [6.792, 2.142, 14.646], [7.65, 1.052, 6.133], [0.173, 4.773, 20.445], [9.894, 7.629, 8.638], [9.387, 8.37, 15.287], [5.708, 5.776, 7.091], [1.197, 8.036, 6.362], [10.125, 5.986, 15.005], [0.794, 8.129, 7.96], [0.125, 5.529, 6.808], [6.582, 5.033, 14.764], [8.999, 10.402, 8.387], [2.305, 1.253, 7.726], [1.691, 6.739, 11.195], [0.942, 1.291, 5.38], [7.701, 0.554, 7.685], [5.988, 5.991, 8.678], [3.509, 1.893, 8.633], [-0.058, 2.053, 12.391], [5.125, 6.929, 13.872], [3.436, 2.672, 11.585], [0.524, 9.231, 5.51], [6.513, 6.624, 14.651], [0.529, 7.863, 11.405], [8.913, 0.585, 14.999], [8.339, 3.732, 8.456], [9.524, 1.346, 16.345], [3.242, 3.494, 8.642], [4.696, 9.592, 7.199], [5.389, 7.23, 6.429], [7.774, 2.646, 6.08], [4.857, 0.524, 6.498], [4.173, 8.086, 7.107], [10.153, 7.609, 12.767], [3.883, 7.493, 8.6], [3.593, 0.827, 5.514], [9.19, 2.67, 9.514], [4.933, 2.902, 11.991], [9.44, 7.193, 14.188], [1.544, 5.079, 7.468], [6.196, 0.616, 5.599], [8.643, 3.727, 13.402], [2.578, 4.081, 11.335], [9.914, 7.463, 10.238], [0.556, 6.672, 5.741], [9.027, 0.846, 9.719], [2.945, 5.795, 13.218], [10.387, 0.167, 5.867], [2.803, 8.039, 6.246], [2.924, 4.26, 7.237], [8.939, 2.568, 12.368], [10.269, 0.291, 7.477], [4.727, 2.912, 21.057], [8.114, 1.196, 21.572], [5.778, 4.673, 22.592], [7.797, 4.948, 17.628], [1.503, 6.419, 23.569], [4.744, 6.41, 21.156], [9.242, 2.922, 16.14], [1.322, 9.666, 19.692], [6.419, 6.541, 18.046], [7.423, 3.669, 15.925], [5.811, 10.161, 16.966], [8.152, 8.114, 21.672], [9.188, 1.171, 23.346], [3.321, 10.271, 18.708], [5.066, 7.965, 18.353], [5.776, 1.172, 22.599], [7.974, 2.92, 23.693], [2.833, 8.171, 23.53], [6.666, 6.425, 21.974], [2.908, 7.829, 15.113], [7.311, 6.459, 19.894], [1.503, 9.916, 23.572], [3.724, 8.112, 21.66], [6.666, 2.922, 21.974], [1.157, 3.141, 19.773], [7.972, 6.415, 23.689], [2.728, 8.035, 19.878], [8.561, 0.656, 17.463], [2.71, 4.745, 19.83], [2.286, 10.045, 21.667], [9.19, 4.671, 23.334], [0.996, 8.813, 17.863], [5.502, 3.074, 18.8], [2.829, 1.169, 23.52], [10.252, 2.913, 22.63], [1.269, 3.613, 17.889], [6.666, 9.923, 21.977], [8.228, 4.789, 21.617], [2.297, 6.39, 21.752], [7.972, 9.917, 23.7], [10.251, 6.418, 22.633], [10.25, 9.917, 22.642], [5.776, 8.173, 22.601], [0.463, 4.666, 24.406], [3.725, 4.713, 21.664], [3.778, 1.17, 21.788], [5.324, 9.947, 18.804], [8.78, 4.698, 19.596], [1.342, 6.414, 19.766], [8.24, 8.076, 17.84], [9.188, 8.171, 23.342], [8.878, 8.228, 19.76], [2.831, 4.673, 23.518], [5.021, 5.049, 18.211], [9.863, 6.431, 18.882], [4.73, 9.934, 21.072], [1.347, 1.185, 19.336], [9.528, 2.745, 19.404], [3.062, 4.515, 17.432], [3.605, 2.636, 18.541], [0.463, 1.171, 24.416], [8.346, 1.092, 19.47], [9.687, 10.118, 19.689], [6.252, 1.228, 19.283], [0.284, 8.058, 20.525], [1.502, 2.918, 23.567], [0.462, 8.165, 24.414], [7.15, 9.582, 19.978], [2.345, 1.362, 17.376], [3.683, 5.42, 15.704], [2.987, 10.437, 16.214], [2.283, 2.8, 21.666], [6.562, 4.732, 12.024], [8.026, 1.186, 12.537], [4.363, 1.054, 14.573], [7.819, 7.024, 13.677], [2.931, 2.85, 16.081], [6.566, 7.339, 16.074], [0.578, 1.151, 16.431], [7.606, 9.393, 16.234], [0.884, 3.59, 14.513], [2.526, 1.741, 12.528], [-0.147, 7.212, 16.944], [5.949, 7.939, 10.448], [3.045, 8.512, 17.155], [1.898, 6.295, 17.724], [1.071, 1.06, 11.005], [6.122, 2.785, 17.01], [7.107, 3.435, 20.024], [7.665, 9.095, 11.695]]}, "run_times": ["melt and quench of 2 cells with the learned potential PET-MAD, 64 runs (162 atoms): 2,030 to 5,521 s each on 4 vCPUs (AMD EPYC, Intel Xeon).", "r²SCAN relaxation in VASP, 128 runs (162 atoms): 865 to 6,816 s each on 16 vCPUs (AMD EPYC, Intel Xeon).", "HSE06 single point in VASP, 4 runs (162 atoms): 1,138 to 2,024 s each on 16 vCPUs (AMD EPYC, Intel Xeon)."]}